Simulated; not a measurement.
{"property": "cleavage", "host": "TiSi2", "host_structure": "C54", "plane": "(1 1 1)", "series": ["The cleavage of C54 TiSi2", "The cleavage of C54 crystals on (1 1 1)"], "definition": "The work of separation is the energy to part the crystal at a cut, per unit area, and so is the sum of the two new faces' energies. The rigid one moves the two sides apart with no atom relaxed, and the traction is its slope with the opening. The rigid values are those of the cut that is given, which of those that were tried is the weakest rigidly, without spin. The relaxed ones are those of the slab's own cut, which relaxes lower, and to which any reconstruction, or start that names no cut, belongs. The lowest work also counts any wider cell that was searched. Griffith's toughness is the stress intensity at which a sharp mode-I crack on this plane releases the lowest work, by anisotropic elasticity in plane strain. It is given as a range over the directions of the crack's front. It leaves out lattice trapping and plastic flow, so a ductile metal's real toughness is far higher. The z axis is the plane's normal, so a slab's upper face is (1 1 1).", "method": "r²SCAN in VASP 6.6.1 (a patched build), on 30 atoms that are 18.6 Å thick, in a cell of 4.76 × 4.88 Å at 104°, with about 12.5 Å of vacuum once they're apart. The learned potential PET-MAD ranked 14 cuts of the plane's own cell, and searched the lowest for other forms, in 170 relaxations from shakes and bursts of heat. It searched 3 doubled cells likewise, for reconstructions and stepped cuts, in 1202 more. r²SCAN then relaxed the starts that are listed, and every value and structure here is DFT's. No atom was added or removed, and a reconstruction of a longer period would be missed. Proposed forms in which a layer peels off were left out, since in a metastable crystal they begin another phase. So were clean faces on which the search's heat or hard shakes had put an atom on another element's site, or sunk one metal below another, which takes diffusion. The slab's middle, with 8 of its atoms, was held as in the crystal. The rest was relaxed on 24 k-points, and the energy is on 64 k-points, with Methfessel–Paxton smearing of 0.2 eV and, where its faces differ, a dipole correction. A relaxation had that only if the slab has a gap and its two vacuum levels differ by over 1 eV. The closed cell has the same points in the plane, and its cut was opened by lengthening its third vector, with fewer points along that as it opens, which can move the curve's tail by up to 3% of the work. All values are from plane waves to 600 eV and the PAW datasets Ti_sv_GW and Si. Stresses were corrected for the basis's Pulay stress. Moments, parallel on each face, were tried on any d elements among the atoms that lose bonds. A magnetic state is given if it's over 4 meV lower, so where moments are just setting in, a traction can be too high by a few per cent of the peak. PBEsol, RPBE and r²SCAN+rVV10 repeated the key energies, and the traction at r²SCAN's peak, as single points on its structures, strained to their own lattices, but for r²SCAN+rVV10, which is on r²SCAN's. The other functionals had the starting moments of r²SCAN's magnetic states, and tried no others. Bader's charges are from critic2. Neighbours are listed out to 3.07 Å, or to 1.22 times the nearest one's distance if that is more, and gaps are those on the k-mesh. There is no spin–orbit coupling, zero-point motion or temperature.", "known_errors": "The main method missed its check against published measurements, most of them taken from abstracts or at second hand: Griffith's toughness was off by 64% (1.3 MPa√m) at the median of 12 measured planes of metallic crystals, and too low in 9, as plastic flow adds to the real one, and the order was right in 60% of the pairs whose measurements differ by over 30%. The plane of lowest toughness was one that is seen to cleave most readily in 36 of 47 crystals. In a sample of planes, a finer k-mesh or a thicker slab moved the work by under 1%, but by 3% where a face reconstructs deeply. Single points in a second code, our DFT code, on the same structures gave most works within 2%, and all within about 4%. With dispersion a slab still attracts its images: twice the vacuum raised such functionals' works by up to 0.013 J/m², which is 3% of a layered crystal's. A harder search of the wider cells was then added wherever a wider form competes, except in metallic elements, but such a plane may have a still lower one. The traction is that of the cut of the lowest rigid work, and on the learned potential another cut's peak is over 10% lower in 4% of planes.", "doubts": ["Some of these results are doubtful; see the notes after them."], "rigid_work_of_separation_J_per_m2": {"r2SCAN": 4.38, "PBEsol": 4.76, "RPBE": 3.83, "r2SCAN+rVV10": 4.86}, "relaxed_work_of_separation_J_per_m2": {"r2SCAN": 3.24, "PBEsol": 3.79, "RPBE": 2.87, "r2SCAN+rVV10": 3.74}, "agreement_on_the_lowest_work": "The methods span 0.92 J/m², or 27% of their mean size.", "peak_traction_GPa": {"r2SCAN": 29.1, "PBEsol": 30.7, "RPBE": 26.5, "r2SCAN+rVV10": 30.0}, "agreement_on_the_traction": "The methods span 4.2 GPa, or 14% of their mean size.", "opening_at_the_peak_r2SCAN_ang": 0.6, "Griffith_toughness_r2SCAN_MPa_sqrt_m": [0.98, 0.99], "stiffness_along_the_normal_r2SCAN_GPa": 308, "cut": {"bonds_broken_in_the_cell": "1 Si–Si of 2.52 Å, 2 Ti–Si of 2.55 Å, 1 Si–Si of 2.68 Å, 4 Ti–Si of 2.74 Å, 1 Ti–Si of 2.78 Å, 2 Si–Si of 2.79 Å", "outermost_atoms": "1 Si on both faces", "gap_between_its_atomic_planes_ang": 0.93, "bonds_broken_per_nm2": 48.8, "rigid_work_per_broken_bond_r2SCAN_eV": 0.56}, "perfect_crystal_r2SCAN": {"space_group": "Fddd (70)", "conventional_cell_to_which_the_indices_refer": {"a_ang": 8.234, "b_ang": 4.782, "c_ang": 8.514}, "atoms": [{"element": "Si", "neighbours_ang": "2 Si at 2.519, 2 Ti at 2.545, 1 Si at 2.678, 2 Ti at 2.740, 1 Ti at 2.778, 2 Si at 2.791", "bader_charge_e": -0.61}, {"element": "Ti", "neighbours_ang": "4 Si at 2.545, 4 Si at 2.740, 2 Si at 2.778", "bader_charge_e": 1.21}]}, "rigid_opening_r2SCAN": {"columns": ["opening_ang", "energy_J_per_m2", "traction_GPa", "largest_moment_muB"], "rows": ["0 | 0.0 | -0.04 | –", "0.15 | 0.126 | 15.4 | –", "0.3 | 0.43 | 24.2 | –", "0.45 | 0.828 | 28.2 | –", "0.6 | 1.26 | 29.1 | –", "0.8 | 1.831 | 27.6 | –", "1.05 | 2.474 | 23.5 | –", "1.4 | 3.178 | 16.6 | –", "1.9 | 3.789 | 8.37 | –", "2.6 | 4.145 | 2.89 | 0.2", "3.6 | 4.306 | 0.77 | 0.27", "apart | 4.375 | – | 0.3"]}, "starts_on_the_coarser_mesh_r2SCAN": [{"start": "the rigid cut", "work_J_per_m2": 3.24, "ended": "as the one given"}, {"start": "the rigid cut", "cut": {"bonds_broken_in_the_cell": "1 Si–Si of 2.52 Å, 2 Ti–Si of 2.55 Å, 1 Si–Si of 2.68 Å, 4 Ti–Si of 2.74 Å, 1 Ti–Si of 2.78 Å, 2 Si–Si of 2.79 Å", "outermost_atoms": "1 Si on both faces", "gap_between_its_atomic_planes_ang": 0.93}, "work_J_per_m2": 4.09}, {"start": "a shake of the best", "work_J_per_m2": 3.24}], "relaxed_slab_r2SCAN": {"its_own_cut": {"bonds_broken_in_the_cell": "3 Si–Si of 2.52 Å, 2 Ti–Si of 2.55 Å, 2 Si–Si of 2.68 Å, 4 Ti–Si of 2.74 Å, 2 Si–Si of 2.79 Å", "outermost_atoms": "1 Si on both faces", "gap_between_its_atomic_planes_ang": 0.28}, "work_function_eV": 4.52, "outermost_atoms_of_either_face": [{"element": "Si", "depth_ang": 0.0, "moved_outwards_ang": -0.31, "moved_sideways_ang": 1.02, "neighbours_ang": "1 Si at 2.354, 1 Si at 2.394, 1 Ti at 2.531, 1 Ti at 2.641, 1 Ti at 2.880", "bader_charge_e": -0.47}, {"element": "Si", "depth_ang": 0.64, "moved_outwards_ang": -0.03, "moved_sideways_ang": 0.13, "neighbours_ang": "1 Si at 2.394, 1 Ti at 2.489, 1 Ti at 2.560, 1 Ti at 2.619, 2 Si at 2.704, 1 Ti at 2.711", "bader_charge_e": -0.75}, {"element": "Ti", "depth_ang": 0.95, "moved_outwards_ang": -0.01, "moved_sideways_ang": 0.07, "neighbours_ang": "1 Si at 2.489, 2 Si at 2.535, 1 Si at 2.560, 1 Si at 2.641, 1 Si at 2.704, 1 Si at 2.807, 1 Si at 2.821", "bader_charge_e": 1.22}, {"element": "Ti", "depth_ang": 1.72, "moved_outwards_ang": 0.15, "moved_sideways_ang": 0.03, "neighbours_ang": "2 Si at 2.593, 1 Si at 2.608, 1 Si at 2.619, 1 Si at 2.711, 1 Si at 2.794, 1 Si at 2.837, 2 Si at 2.882, 1 Ti at 3.110", "bader_charge_e": 1.26}, {"element": "Si", "depth_ang": 2.34, "moved_outwards_ang": -0.15, "moved_sideways_ang": 0.04, "neighbours_ang": "1 Si at 2.354, 1 Si at 2.444, 2 Ti at 2.593, 1 Ti at 2.600, 1 Si at 2.635, 2 Si at 2.707, 1 Ti at 2.807, 1 Ti at 2.821", "bader_charge_e": -0.73}], "structure": {"cell_ang": [[4.761, 0.0, 0.0], [-1.201, 4.733, 0.0], [0.0, 0.0, 30.8]], "atoms_ang": ["Si -2.293 -4.133 6.564", "Si -3.576 -6.049 7.205", "Ti -3.532 -8.519 7.514", "Ti -2.345 -1.828 8.289", "Si -2.344 -4.342 8.908", "Si -3.551 -7.169 9.664", "Si -4.684 -4.962 9.949", "Si -5.860 -7.710 10.935", "Ti -5.916 -10.263 11.221", "Ti -4.706 -3.614 12.134", "Si -4.730 -6.132 12.505", "Si -5.922 -8.955 13.409", "Si -7.058 -6.724 13.689", "Si -8.238 -9.542 14.619", "Ti -8.260 -12.067 14.944", "Ti -7.080 -5.419 15.874", "Si -7.102 -7.943 16.199", "Si -8.282 -10.761 17.129", "Si -9.417 -8.531 17.409", "Si -10.610 -11.353 18.313", "Ti -10.633 -13.872 18.684", "Ti -9.423 -7.223 19.597", "Si -9.479 -9.776 19.883", "Si -10.655 -12.524 20.869", "Si -11.789 -10.317 21.154", "Si -12.995 -13.143 21.910", "Ti -12.995 -15.658 22.529", "Ti -11.807 -8.966 23.304", "Si -11.763 -11.436 23.613", "Si -13.047 -13.352 24.254"]}}, "notes_on_the_results": {"doubts": ["From either of two starts, a single point for PBEsol's value kept under half the moments of the state that it repeats, so it may be another magnetic state's.", "From either of two starts, a single point for RPBE's value kept under half the moments of the state that it repeats, so it may be another magnetic state's.", "r²SCAN gave the host's atoms at the faces moments of up to 0.3 μB, though the crystal isn't a magnet. It tends to overstate metals' magnetism."]}, "run_times": ["r²SCAN relaxation of the crystal, in VASP (6 atoms): 535 s on 32 vCPUs (AMD EPYC).", "a search of cuts and their faces on the learned potential PET-MAD (30 atoms): 476 s on 16 vCPUs (AMD EPYC).", "r²SCAN relaxation of a slab, in VASP, 2 runs (30 atoms): 2,868 to 4,001 s each on 32 vCPUs (AMD EPYC, Intel Xeon).", "r²SCAN trial of moments, in VASP (30 atoms): 940 s on 32 vCPUs (Intel Xeon).", "r²SCAN relaxation of a slab, from a shake, in VASP (30 atoms): 1,242 s on 32 vCPUs (AMD EPYC).", "r²SCAN single point of a slab, in VASP, 4 runs (30 atoms): 374 to 2,446 s each on 32 vCPUs (AMD EPYC, Intel Xeon).", "r²SCAN single point of the closed cell, in VASP (30 atoms): 640 s on 32 vCPUs (AMD EPYC).", "r²SCAN single point of a partly opened cut, in VASP, 10 runs (30 atoms): 807 to 2,948 s each on 32 vCPUs (AMD EPYC, Intel Xeon).", "PBEsol relaxation of the crystal, in VASP (6 atoms): 117 s on 32 vCPUs (AMD EPYC).", "PBEsol single point of the closed cell, in VASP (30 atoms): 414 s on 32 vCPUs (AMD EPYC).", "PBEsol single point of a slab, in VASP, 3 runs (30 atoms): 771 to 2,193 s each on 32 vCPUs (AMD EPYC).", "PBEsol single point of a partly opened cut, in VASP (30 atoms): 530 s on 32 vCPUs (AMD EPYC).", "RPBE relaxation of the crystal, in VASP (6 atoms): 116 s on 32 vCPUs (Intel Xeon).", "RPBE single point of the closed cell, in VASP (30 atoms): 532 s on 32 vCPUs (AMD EPYC).", "RPBE single point of a slab, in VASP, 3 runs (30 atoms): 638 to 2,416 s each on 32 vCPUs (AMD EPYC).", "RPBE single point of a partly opened cut, in VASP (30 atoms): 572 s on 32 vCPUs (AMD EPYC).", "r²SCAN+rVV10 single point of the closed cell, in VASP (30 atoms): 842 s on 32 vCPUs (AMD EPYC).", "r²SCAN+rVV10 single point of a slab, in VASP, 2 runs (30 atoms): 1,291 to 2,145 s each on 32 vCPUs (AMD EPYC).", "r²SCAN+rVV10 single point of a partly opened cut, in VASP (30 atoms): 879 s on 32 vCPUs (AMD EPYC).", "a search of faces in a wider cell on the learned potential PET-MAD, 6 runs (60 atoms): 581 to 1,667 s each on 16 vCPUs (AMD EPYC).", "r²SCAN phonons and stiffness of the unstrained crystal, in VASP (36 atoms): 5,038 s on 32 vCPUs (AMD EPYC)."]}